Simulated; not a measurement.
{"formula": "BaCaZr2O6", "space_group": "Imm2", "property": "refractive index and optical absorption", "method": {"name": "r²SCAN by independent particles, moved to HSE06's gap, without excitons, local fields, phonons or spin–orbit coupling", "program": "dft", "known_error": "In our tests on 54 crystals with direct gaps over 1.2 eV, it missed the refractive index measured below the gap by 3% on average, while Abbe numbers were about a quarter too high, and absorption near the edge was often only half the measured."}, "notes": ["The remaining notes are on the crystal's structure and ground state.", "The gap in r²SCAN is typically 20 to 30% too narrow, by our tests."], "caution": "The crystal's structure or ground state is in some doubt; see the notes after the results.", "structure": {"cell": {"a": 5.873, "b": 8.176, "c": 5.823}, "sites": [["Ba", "2a", 0, 0, 0], ["Ca", "2b", 0, 0.5, 0.0279], ["Zr", "4d", 0, 0.2506, 0.5037], ["O", "2a", 0, 0, 0.4438], ["O", "2b", 0, 0.5, 0.6095], ["O", "8e", 0.2332, 0.2955, 0.2328]], "relaxed_in": "r²SCAN", "starting_structure": "a calculated one from the Materials Project"}, "values": {"refractive_index_at_long_wavelengths": 2.02, "electronic_permittivity": 4.07, "refractive_index_at_589_nm": 2.06, "birefringence_at_long_wavelengths": 0.005, "birefringence_at_589_nm": 0.004, "abbe_number": 37, "onset_of_direct_absorption_at_1_per_μm_eV": 5.47, "onset_above_band_gap_eV": 0.22, "onset_of_direct_absorption_at_10_per_μm_eV": 5.78, "direct_absorption_at_589_nm_per_μm": 0, "efficiency_of_an_ideal_solar_cell_0.5_μm_thick_by_direct_absorption_percent": 0.0}, "ground_state": {"method": "r²SCAN", "program": "dft", "energy_above_hull_meV_per_atom": 44, "magnetic_order": "none"}, "notes_on_the_results": {"notes": ["Every transition is moved up by 1.01 eV, which makes the least direct gap 5.31 eV, as in HSE06. The band gap in HSE06 is 5.25 eV, and without phonons nothing is absorbed between the two.", "The transition across r²SCAN's least direct gap, at Γ, is weak: its Kane energy 2|p|²/m is 0.15 eV, as a mean over polarisations (0.45 along a, 0.00 along b and 0.00 along c). The first transition at that point whose mean Kane energy is 1 eV or more lies 0.74 eV higher.", "Some polarisation reaches 1 per μm at 5.45 eV, and at 5.61 eV all of them do, a spread of 0.16 eV. By axis, it is first reached at 5.45 eV along a, 5.45 eV along b and 5.61 eV along c.", "Up to 12 eV, the mean ε₂, smoothed, has peaks of 6.7 at 7.6 eV and 5.8 at 11.1 eV.", "The onsets share the error of HSE06's gap. In our tests on crystals other than halides to which it gave 4 to 6 eV, HSE06 missed 14 measured band gaps by 0.4 eV on average, nearly always too narrow, and 28 edges of absorption by as much, either way.", "The remaining notes are on the crystal's structure and ground state.", "Learned potentials relaxed some other structures of this formula and put them higher, and DFT didn't calculate them, so one may still be lower."]}, "run_times": {"this_property": ["HSE06 single point with band energies (10 atoms, 48 k-points, bands at 3 k-points): 17 s on 16 vCPUs (AMD EPYC).", "r²SCAN single point with independent-particle optics, 2 runs (10 atoms, 5×5×5 k-mesh): 16 s (1 k-point for the optics, 38 empty bands) and 1.8 min (51 empty bands) on 4 vCPUs (AMD EPYC).", "Together these used 13 vCPU-minutes."]}}